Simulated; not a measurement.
{"series": "Hf through openings in monolayer 1T-ZrS₂", "what_changes": "the opening", "about": "These values are gathered from the members' own records, and the series may have further members that aren't given here. A pair of members is compared in the methods that have both. The methods disagree on it if two put it in opposite orders, each by more than any stated margin, and it's otherwise too close to tell if one is within that margin. Signs are counted likewise. A percentage is null where the mean size is within the margin. Agreement between methods doesn't show that they're right.", "quantities": [{"quantity": "the barrier for one neutral atom to pass through, from where it lands on the upper face (0 where it falls into the opening; a low one can hide a deep trap, as it leaves out the energy to get away), in eV", "methods_and_checks": ["Plane-wave PAW DFT in our DFT code, on a neutral, free-standing sheet. r²SCAN+rVV10 (in TaS₂ and NbS₂, rev-vdW-DF2) relaxed the minima and paths, which the learned potential PET-MAD-S 1.6 proposed, and the other functionals are single points at its structures. The barriers are unchecked, as we found no measured one for a metal's passage through a known opening. Against related measurements, mostly on supported sheets or bulk crystals, r²SCAN+rVV10 missed two of our marks. Taking a top under the free atom's energy plus 0.3 eV as passable, it gave 4 of 5 reported outcomes (3 of them inferred with DFT's help), but not the only one that was blocked, Au at bilayer silica. For K on graphene it gave a binding 46% (0.46 eV) stronger, and a height just over 7% lower, than those on graphite, against marks of 25% and 7%. It met our marks on 6 bond lengths in graphene's holes (1.2% off on average; 4 are EXAFS fits of N-doped carbon powders) and on adatoms' sites and magnetism (5 of 6 right, but not Co's site). The search can miss a lower path or minimum. A second one, with other random starts and twice the effort, moved 5 of 58 random cases' barriers by over 0.1 eV: one down by 0.4 eV (53%), and four up by 8 to 14%. Another learned potential led DFT to a barrier over 0.1 eV lower in 2 of 27 (by 4 to 5%), and to such a deeper minimum in 1 of 28 (by 7% of its binding). Cells about twice as large moved 10 barriers by 0.05 eV on average (1.5% of their mean, but 45% of the smallest), and their binding energies by up to 7%, though the cases that depend most on the k-mesh weren't among them. In 4 cases VASP, on the same structures, differed by up to 0.02 eV in the barrier (at most 8%) and up to 0.13 eV in the binding energy (29% of that one)."]}, {"quantity": "the atom's binding energy in the deepest minimum that was found at the opening with the sheet's atoms in their places, from the free atom (positive where it binds), in eV", "methods_and_checks": ["Plane-wave PAW DFT in our DFT code, on a neutral, free-standing sheet. r²SCAN+rVV10 (in TaS₂ and NbS₂, rev-vdW-DF2) relaxed the minima and paths, which the learned potential PET-MAD-S 1.6 proposed, and the other functionals are single points at its structures. The barriers are unchecked, as we found no measured one for a metal's passage through a known opening. Against related measurements, mostly on supported sheets or bulk crystals, r²SCAN+rVV10 missed two of our marks. Taking a top under the free atom's energy plus 0.3 eV as passable, it gave 4 of 5 reported outcomes (3 of them inferred with DFT's help), but not the only one that was blocked, Au at bilayer silica. For K on graphene it gave a binding 46% (0.46 eV) stronger, and a height just over 7% lower, than those on graphite, against marks of 25% and 7%. It met our marks on 6 bond lengths in graphene's holes (1.2% off on average; 4 are EXAFS fits of N-doped carbon powders) and on adatoms' sites and magnetism (5 of 6 right, but not Co's site). The search can miss a lower path or minimum. A second one, with other random starts and twice the effort, moved 5 of 58 random cases' barriers by over 0.1 eV: one down by 0.4 eV (53%), and four up by 8 to 14%. Another learned potential led DFT to a barrier over 0.1 eV lower in 2 of 27 (by 4 to 5%), and to such a deeper minimum in 1 of 28 (by 7% of its binding). Cells about twice as large moved 10 barriers by 0.05 eV on average (1.5% of their mean, but 45% of the smallest), and their binding energies by up to 7%, though the cases that depend most on the k-mesh weren't among them. In 4 cases VASP, on the same structures, differed by up to 0.02 eV in the barrier (at most 8%) and up to 0.13 eV in the binding energy (29% of that one)."], "members": [{"member": "no defect", "note": "The finer k-mesh moved r²SCAN+rVV10's binding energy from 5.98 to 5.52 eV, so it probably depends on the cell's size too.", "r²SCAN+rVV10": 5.52, "HSE06+rVV10": 5.39, "rev-vdW-DF2": 5.61, "RPBE": 4.97}, {"member": "one S vacancy in the upper face", "note": "In r²SCAN+rVV10 a minimum with an atom of the sheet out of its place lies 0.71 eV deeper. In r²SCAN+rVV10 a minimum away from the opening lies 0.4 eV deeper. The finer k-mesh moved r²SCAN+rVV10's barrier from 0.97 to 1.30 eV, so it probably depends on the cell's size too.", "r²SCAN+rVV10": 5.82, "HSE06+rVV10": 5.91, "rev-vdW-DF2": 5.71, "RPBE": 5.03}]}]}